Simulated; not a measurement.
{"formula": "SbAsSe3", "space_group": "Pnma", "property": "Bader charges", "method": {"name": "r²SCAN+rVV10, with Bader's analysis of the density", "program": "our DFT code", "known_error": "In our tests on over 100 crystals, our DFT code's and VASP's mean charges of an element differed by 0.01 e in the median, and by about 0.3 e at most, in perchlorates, where our DFT code's match a calculation with all the electrons."}, "notes": ["Sites are numbered by element in the order of the structure's list, and are given only where an element's atoms differ by 0.05 e or more.", "A Bader charge is not an oxidation state: in a salt it's usually smaller, and in an alloy it also counts how the atoms share the space.", "Our own script averages the atoms' charges, and gives any maximum of the density on a bond between two like atoms of a non-metal or metalloid to those atoms.", "The values leave out spin–orbit coupling.", "The remaining notes are on the crystal's structure and ground state.", "Without spin–orbit coupling, a narrow gap in r²SCAN+rVV10 of a compound of Sb, Te, Hg or Tl can be too wide as well as too narrow."], "values": {"mean_charges_e": {"Sb": 0.98, "As": 0.64, "Se": -0.54}, "charges_of_unlike_sites_e": {"Se1": -0.63, "Se2": -0.55, "Se3": -0.44}, "mean_basin_volumes_Å3": {"Sb": 24.7, "As": 17.5, "Se": 29.0}}, "structure": {"cell": {"a": 9.62, "b": 3.872, "c": 13.866}, "sites": [["Sb", "4c", 0.0293, 0.25, 0.1361], ["As", "4c", 0.1468, 0.25, 0.555], ["Se", "4c", 0.1656, 0.25, 0.9725], ["Se", "4c", 0.2991, 0.25, 0.7099], ["Se", "4c", 0.5023, 0.25, 0.1199]], "relaxed_in": "r²SCAN+rVV10", "starting_structure": "a calculated one from the Alexandria database"}, "ground_state": {"method": "r²SCAN+rVV10", "program": "our DFT code", "energy_above_hull_meV_per_atom": 14, "magnetic_order": "none"}, "run_times": {"this_property": ["Our DFT code, r²SCAN+rVV10 single point with Bader charges (20 atoms, 72 k-points): 20 s on 16 vCPUs (AMD EPYC)."]}}